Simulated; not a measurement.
{"material": "amorphous Sc₀.₇Si₀.₃O₁N₀.₄₃ on GaN", "family": "amorphous insulators on GaN and silicon carbide", "design": {"channel": "GaN", "host": "Sc", "guest": "Si", "share": 0.3, "nitrogen": 0.3}, "what": "one cell of amorphous Sc₀.₇Si₀.₃O₁N₀.₄₃", "formula": "Sc32N20O46Si14", "method": "Quenched from the melt with the learned potential PET-MAD, which also gave the vibrations, and relaxed with its cell in r²SCAN (our DFT code). The gap with vibrations is from one snapshot, so its difference from the gap at rest is noisy. A gap is at Γ. It passes over one filled level for every 20 anions, and up to as many empty ones that are spread over fewer than ten atoms. The optical permittivity is from r²SCAN in VASP.", "check_against_measurements": {"summary": "Barriers for holes were compared with 18 photoemission values from three groups, mostly of simple oxides on GaN. A change of insulator within one group's values was 0.63 eV off, against 1.03 eV for predicting no change, but among the metal oxides alone it was hardly better than predicting no change. Barriers for electrons failed the same check (1.6 eV off, no better than no change), and oxynitrides, the interface's own dipole and the other properties are unchecked.", "properties": {"barrier for holes": {"bar": "missed, with an error in a change of 0.63 eV, where 0.5 was allowed and predicting no change gives 1.03", "least_change_taken_as_resolved": "0.65 eV"}}, "failed": {"barrier for electrons": "an error in a change of 1.63 eV, against a bar of 0.50 and 1.60 for predicting no change"}}, "known_limit": "Against 12 measured cases on GaN and SiC, ten of this method's conduction edges were within about 0.8 eV, as often high as low. MgO's was about 3 eV too low, and that of an oxide of Al and Ti 1.5 eV too high. So a change in the barrier for electrons between insulators was no better than predicting none.", "caveats": ["By our own rule, a cell is partly crystallised if its cations' strongest Bragg peak is over half a perfect crystal's. Glassy ones have 0.15 to 0.4 of it, and some lie between.", "The hybrid's gaps of these glasses can miss those of real films by about 2 eV either way. Silica's is 9.9 eV against a measured 8.9 (Afanas'ev and Stesmans, 2000), and MgO's barriers on GaN are 2.3 eV for holes and 0.1 for electrons, against a measured 1.2 and 2.8 (Supardan and colleagues, 2019)."], "quench_ps": 14.4, "partly_crystallised": false, "gap_ev": {"r2scan": 3.351, "hse06": 4.366, "dielectric_dependent_pbe0": 4.974, "dielectric_dependent_pbe0_with_vibrations": 5.101}, "cations": {"Sc": {"anions_around": 5.812, "median_bond_angstrom": 2.161}, "Si": {"anions_around": 4.071, "median_bond_angstrom": 1.693}}, "largest_force_left_ev_angstrom": 0.024, "structure_from_learned_potential": {"lattice_angstrom": [[11.157, 0.0, 0.0], [0.0, 11.157, 0.0], [0.0, 0.0, 11.157]], "sites_fractional": [["N", 0.8088, 0.7842, 0.607], ["O", 0.6548, 0.8507, 0.3795], ["Si", 0.1035, 0.0319, 0.5988], ["Sc", 0.6942, 0.6013, 0.0811], ["Sc", 0.1752, 0.3504, 0.0251], ["O", 0.6754, 0.0969, 0.3534], ["N", 0.978, 0.9544, 0.5449], ["Sc", 0.2696, 0.2146, 0.7728], ["Sc", 0.069, 0.2218, 0.3178], ["O", 0.2607, 0.1865, 0.9693], ["Sc", 0.7056, 0.4108, 0.5394], ["O", 0.4546, 0.019, 0.1381], ["Si", 0.0007, 0.1504, 0.834], ["Sc", 0.9096, 0.088, 0.1281], ["Sc", 0.7992, 0.9712, 0.4329], ["Sc", 0.3801, 0.1018, 0.2881], ["Si", 0.9607, 0.818, 0.6223], ["O", 0.3055, 0.5638, 0.602], ["Sc", 0.7329, 0.6871, 0.4544], ["O", 0.4193, 0.8927, 0.3549], ["O", 0.8655, 0.5389, 0.762], ["O", 0.5525, 0.7492, 0.7389], ["Si", 0.5541, 0.3682, 0.26], ["Sc", 0.1572, 0.0447, 0.0621], ["O", 0.2214, 0.4947, 0.3977], ["O", 0.4021, 0.7945, 0.5599], ["O", 0.1461, 0.1269, 0.4875], ["Sc", 0.4812, 0.6335, 0.2681], ["O", 0.0337, 0.2848, 0.8918], ["O", 0.5022, 0.2308, 0.2315], ["O", 0.5547, 0.9519, 0.547], ["N", 0.6233, 0.4267, 0.1327], ["O", 0.5348, 0.6857, 0.4379], ["O", 0.4722, 0.5213, 0.7791], ["Si", 0.7512, 0.3646, 0.0786], ["Si", 0.5187, 0.8393, 0.4556], ["Sc", 0.7297, 0.6704, 0.7407], ["O", 0.6474, 0.6582, 0.9146], ["N", 0.0047, 0.0463, 0.9477], ["N", 0.3968, 0.1109, 0.4784], ["N", 0.3215, 0.727, 0.2125], ["Sc", 0.9333, 0.87, 0.9643], ["O", 0.7363, 0.6302, 0.2727], ["O", 0.3242, 0.4739, 0.9792], ["N", 0.6549, 0.3546, 0.3776], ["Si", 0.2884, 0.8449, 0.3034], ["Si", 0.3891, 0.4344, 0.8554], ["Sc", 0.4198, 0.0679, 0.9468], ["Si", 0.7906, 0.2031, 0.6415], ["O", 0.0102, 0.6177, 0.242], ["Si", 0.2899, 0.4037, 0.3031], ["O", 0.2314, 0.9735, 0.2536], ["N", 0.2634, 0.2563, 0.338], ["N", 0.9775, 0.8587, 0.7709], ["O", 0.7779, 0.2352, 0.1498], ["Sc", 0.1594, 0.8974, 0.8144], ["Sc", 0.9822, 0.6254, 0.0673], ["N", 0.7438, 0.9739, 0.1024], ["Sc", 0.3853, 0.9766, 0.6191], ["O", 0.3856, 0.076, 0.7678], ["N", 0.5384, 0.8873, 0.9428], ["Sc", 0.4764, 0.6249, 0.6284], ["N", 0.2916, 0.3014, 0.5977], ["O", 0.7634, 0.9124, 0.8731], ["O", 0.2055, 0.4366, 0.1842], ["N", 0.9298, 0.0879, 0.322], ["N", 0.6497, 0.2649, 0.6545], ["O", 0.0943, 0.4469, 0.6204], ["O", 0.4026, 0.705, 0.9431], ["O", 0.8509, 0.2864, 0.5369], ["Sc", 0.4152, 0.8368, 0.076], ["Sc", 0.6215, 0.1112, 0.1542], ["Sc", 0.5815, 0.1377, 0.5062], ["Sc", 0.96, 0.5473, 0.6072], ["N", 0.2078, 0.9236, 0.6287], ["O", 0.0148, 0.9349, 0.1443], ["Sc", 0.8756, 0.5086, 0.2886], ["Si", 0.6649, 0.9702, 0.9662], ["O", 0.2198, 0.7283, 0.7719], ["Sc", 0.179, 0.6176, 0.2846], ["O", 0.8756, 0.8335, 0.3376], ["Sc", 0.6203, 0.2554, 0.8402], ["O", 0.5714, 0.7324, 0.1463], ["O", 0.8458, 0.5371, 0.4696], ["O", 0.7527, 0.0715, 0.5797], ["Sc", 0.7439, 0.8164, 0.2088], ["Si", 0.2793, 0.2076, 0.4844], ["O", 0.1823, 0.7891, 0.3895], ["Sc", 0.8284, 0.9704, 0.7214], ["O", 0.8371, 0.7344, 0.0642], ["N", 0.6069, 0.1136, 0.9564], ["Si", 0.2372, 0.4369, 0.6324], ["O", 0.0788, 0.5076, 0.9615], ["O", 0.0429, 0.7047, 0.5766], ["O", 0.9452, 0.3467, 0.3154], ["O", 0.0806, 0.1962, 0.1413], ["Sc", 0.226, 0.742, 0.5892], ["O", 0.2568, 0.4166, 0.7826], ["O", 0.2786, 0.9377, 0.9737], ["O", 0.4464, 0.3003, 0.8597], ["Sc", 0.2229, 0.6363, 0.9213], ["Sc", 0.8053, 0.2365, 0.3503], ["Sc", 0.9208, 0.4255, 0.8961], ["N", 0.856, 0.4786, 0.0807], ["N", 0.8632, 0.157, 0.7644], ["O", 0.0861, 0.7494, 0.981], ["Si", 0.531, 0.7461, 0.8837], ["O", 0.752, 0.3413, 0.9319], ["N", 0.1107, 0.1114, 0.7326], ["N", 0.4325, 0.4558, 0.2899], ["O", 0.6548, 0.5776, 0.6026], ["Sc", 0.0288, 0.9241, 0.3234]]}, "structure_after_r2scan": {"lattice_angstrom": [[11.071, -0.191, -0.093], [-0.191, 11.068, 0.353], [-0.093, 0.353, 11.252]], "sites_fractional": [["N", 0.797, 0.797, 0.6052], ["O", 0.6492, 0.8511, 0.3728], ["Si", 0.1034, 0.0315, 0.599], ["Sc", 0.6905, 0.599, 0.0845], ["Sc", 0.1723, 0.3424, 0.0263], ["O", 0.6725, 0.0851, 0.3378], ["N", 0.9784, 0.9521, 0.5446], ["Sc", 0.2645, 0.2124, 0.765], ["Sc", 0.0724, 0.2214, 0.3125], ["O", 0.2551, 0.1837, 0.9665], ["Sc", 0.6938, 0.4177, 0.5386], ["O", 0.4491, 0.0186, 0.1342], ["Si", 0.997, 0.1485, 0.8302], ["Sc", 0.9109, 0.0838, 0.1236], ["Sc", 0.7948, 0.965, 0.4364], ["Sc", 0.3782, 0.0984, 0.2894], ["Si", 0.9537, 0.8149, 0.627], ["O", 0.3078, 0.5718, 0.5986], ["Sc", 0.7338, 0.6939, 0.4568], ["O", 0.4172, 0.9034, 0.3586], ["O", 0.87, 0.5504, 0.7691], ["O", 0.5515, 0.7557, 0.7418], ["Si", 0.5609, 0.3628, 0.2578], ["Sc", 0.1578, 0.0396, 0.0626], ["O", 0.2407, 0.4884, 0.396], ["O", 0.4035, 0.8039, 0.5633], ["O", 0.1479, 0.1311, 0.4867], ["Sc", 0.4917, 0.6388, 0.2794], ["O", 0.0298, 0.2844, 0.882], ["O", 0.5043, 0.2247, 0.2337], ["O", 0.5732, 0.9583, 0.5421], ["N", 0.6267, 0.4167, 0.1277], ["O", 0.5302, 0.6902, 0.4501], ["O", 0.4788, 0.5177, 0.7824], ["Si", 0.7516, 0.3609, 0.0738], ["Si", 0.5193, 0.8468, 0.4583], ["Sc", 0.7303, 0.6702, 0.7463], ["O", 0.6479, 0.6631, 0.9182], ["N", 0.0034, 0.0439, 0.9496], ["N", 0.4006, 0.1133, 0.4808], ["N", 0.3248, 0.731, 0.2224], ["Sc", 0.9279, 0.8669, 0.9641], ["O", 0.7148, 0.6205, 0.2764], ["O", 0.3222, 0.4604, 0.9721], ["N", 0.6612, 0.3388, 0.3795], ["Si", 0.2881, 0.8457, 0.3062], ["Si", 0.3884, 0.4259, 0.8528], ["Sc", 0.4168, 0.0766, 0.9443], ["Si", 0.7963, 0.2207, 0.643], ["O", 0.0062, 0.6098, 0.2485], ["Si", 0.2996, 0.4063, 0.2956], ["O", 0.227, 0.9739, 0.2532], ["N", 0.2695, 0.2558, 0.331], ["N", 0.967, 0.8534, 0.7741], ["O", 0.7818, 0.2297, 0.1474], ["Sc", 0.1582, 0.8904, 0.8199], ["Sc", 0.9841, 0.6199, 0.0729], ["N", 0.7428, 0.9719, 0.0988], ["Sc", 0.3955, 0.9787, 0.6253], ["O", 0.3797, 0.0765, 0.7669], ["N", 0.5359, 0.8908, 0.9387], ["Sc", 0.4772, 0.6329, 0.6333], ["N", 0.2969, 0.304, 0.5895], ["O", 0.7614, 0.9188, 0.8719], ["O", 0.2086, 0.4455, 0.1817], ["N", 0.9334, 0.0809, 0.3157], ["N", 0.6449, 0.2546, 0.6454], ["O", 0.0998, 0.4494, 0.6067], ["O", 0.402, 0.7019, 0.9463], ["O", 0.8581, 0.3509, 0.5993], ["Sc", 0.4131, 0.8356, 0.0741], ["Sc", 0.6187, 0.1041, 0.1535], ["Sc", 0.5886, 0.1521, 0.4877], ["Sc", 0.9509, 0.5241, 0.6099], ["N", 0.2109, 0.9269, 0.6331], ["O", 0.0097, 0.9283, 0.1498], ["Sc", 0.8638, 0.5018, 0.2968], ["Si", 0.6648, 0.9742, 0.9625], ["O", 0.2182, 0.7241, 0.7751], ["Sc", 0.1782, 0.6145, 0.2922], ["O", 0.8671, 0.8226, 0.3497], ["Sc", 0.6208, 0.2577, 0.8324], ["O", 0.5707, 0.7351, 0.1431], ["O", 0.8396, 0.5464, 0.4665], ["O", 0.7891, 0.1244, 0.5339], ["Sc", 0.7433, 0.8132, 0.2078], ["Si", 0.285, 0.2103, 0.4803], ["O", 0.1819, 0.7843, 0.3942], ["Sc", 0.8253, 0.9691, 0.7151], ["O", 0.8386, 0.7304, 0.0735], ["N", 0.6081, 0.1168, 0.9532], ["Si", 0.2423, 0.4377, 0.6212], ["O", 0.0794, 0.5033, 0.9665], ["O", 0.0311, 0.701, 0.5887], ["O", 0.9448, 0.3418, 0.3295], ["O", 0.0831, 0.1986, 0.1367], ["Sc", 0.2187, 0.7449, 0.5942], ["O", 0.2602, 0.4092, 0.7719], ["O", 0.2744, 0.936, 0.974], ["O", 0.4452, 0.2913, 0.8609], ["Sc", 0.2237, 0.6302, 0.9261], ["Sc", 0.8069, 0.2187, 0.3423], ["Sc", 0.9225, 0.4285, 0.8971], ["N", 0.8561, 0.4774, 0.0803], ["N", 0.8555, 0.1492, 0.7636], ["O", 0.0887, 0.749, 0.9797], ["Si", 0.5307, 0.75, 0.8856], ["O", 0.7523, 0.3427, 0.9286], ["N", 0.1036, 0.1082, 0.7297], ["N", 0.4466, 0.4554, 0.2854], ["O", 0.655, 0.5772, 0.6105], ["Sc", 0.0257, 0.9155, 0.3276]]}, "run_times": ["r²SCAN and HSE06 on the channel's crystal in our DFT code (4 atoms): 11 s on 16 vCPUs (Intel Xeon).", "melt, quench and vibrations of the glass with PET-MAD, 6 runs (112 atoms): 2,162 to 3,816 s each on 4 vCPUs (AMD EPYC).", "r²SCAN relaxation of the glass in our DFT code, 6 runs (112 atoms): 128 to 988 s each on 16 vCPUs (AMD EPYC, Intel Xeon).", "levels of the glass in our DFT code, once with HSE06 and twice with dielectric-dependent PBE0, 6 runs (112 atoms): 221 to 437 s each on 16 vCPUs (AMD EPYC).", "melt and quench of the insulator on the channel with PET-MAD, 10 runs (298 atoms): 1,197 to 2,655 s each on 16 vCPUs (AMD EPYC, Intel Xeon).", "r²SCAN relaxation of the stack in our DFT code, 10 runs (388 atoms): 313 to 947 s each on 16 vCPUs (AMD EPYC, Intel Xeon)."]}